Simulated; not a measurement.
{"material": "amorphous SiO₂/largely crystalline HfO₂ with an oxide layer of 50% P and 50% Yb, at 3.6×10¹⁴ cations/cm²", "family": "thinner and thicker dipole layers between amorphous silica and largely crystalline hafnia", "design": {"dopant": "P", "codopant": "Yb", "share": 50, "cations": 4}, "added_cations_1e14_per_cm2": {"P": 1.81, "Yb": 1.81}, "method": "Learned potentials made this structure. NEP89 quenched the two films, and PET-MAD relaxed them, and then, with every mass set to 25 u, melted the middle of the stack at 5000 K, held it at 3200 K for 4.5 ps, cooled it to 1400 K in 9 ps and then to 100 K, and relaxed it. r²SCAN in VASP at 420 eV (PAW, Γ point, dipole correction) then relaxed it for up to 12 steps, towards 0.12 eV/Å. Atoms tagged 0 stayed where the potentials put them, and those tagged 2 moved as one body. A threshold shift is the vacuum step of a blank, which is the same stack with a layer of HfO₂, less this stack's. The learned potential is poor for open 4f shells, so it melted Lu in place of Yb, and only the DFT relaxation tells the two apart. There Yb is trivalent, with its 4f electrons held in the core, so their levels are left out of the gap. In trials with P alone, at eight cations a cell, no chain of bonds joined the silica to the hafnia in 3 of 16 cells. The shift of such a cell is that of two separate faces with the oxide between them, and not of a bonded gate stack. Our DFT code has no PAW file of Eu, Gd or Yb with 4f in the core, so VASP calculated these cells. The undoped ones are our DFT code's. The blank's layer has as many cations as this one. What HSE06 adds to the blank is taken from a blank with eight. No cell was tested for whether bonds still join the silica to the hafnia.", "check_against_measurements": "At this dose the method failed its check. With La, Al and Y, mean shifts from the blank were 0.165 V off, where predicting no shift gives 0.166, though the three came out in the measured order. From the stack with no layer, which wasn't the check's zero, they were 0.05 V off. The measured values were interpolated or scaled from other doses, and the other elements and quantities are unchecked at this one. No measured shift was compared for P. No measured shift was compared for Yb.", "limits": "There is no silicon channel, gate metal or fixed charge, and the layer was put at the interface by hand. The potentials have no explicit long-range electrostatics. PET-MAD's energies favour large dipoles more than r²SCAN's do, so it probably exaggerates differences between layers. The slab's free faces can set its gap. The melt's height is fixed by an assumed volume for each oxide, which the added thickness mostly repeats.", "note": "This is one small glass. Its step scatters from glass to glass by 0.6 to 1.2 V, depending on the layer, so only the mean of many is a prediction. A state's shares are of its weight inside VASP's PAW spheres, and another division would give other shares.", "zero_of_the_shifts": "The blank only adds HfO₂ to HfO₂, which should shift nothing, yet its vacuum step lies 0.21 ± 0.05 V from that of the stack with no layer, for an unknown cause. So the zero of these shifts is unsure by about that much, and those from the blank were mostly more negative than the measured ones. This layer's mean shift is negative from the blank and positive from the stack with no layer, so the calculation doesn't show which way it moves a threshold.", "threshold_shift_of_all_cells_V": {"mean": -0.205, "standard_error": 0.078, "cells": 126, "mean_from_the_stack_with_no_layer": 0.014}, "r2SCAN": {"vacuum_step_hafnia_less_silica_eV": -1.839, "slab_gap_eV": 3.954, "highest_filled_state_shares": {"O": 0.9, "Si": 0.0, "Hf": 0.1, "P": 0.0, "Yb": 0.0}, "lowest_empty_state_shares": {"O": 0.17, "Si": 0.0, "Hf": 0.81, "P": 0.0, "Yb": 0.01}, "threshold_shift_V": 0.411, "largest_force_left_eV_per_angstrom": 0.064, "dopants": {"P": {"effective_coordination_number": 3.97, "oxygen_bond_angstrom": 1.544, "share_of_its_oxygens_on_Si": 0.12, "share_of_its_oxygens_on_Hf": 0.88}, "Yb": {"effective_coordination_number": 5.24, "oxygen_bond_angstrom": 2.21, "share_of_its_oxygens_on_Si": 0.36, "share_of_its_oxygens_on_Hf": 0.82}}, "Si_O_Si_bridges": 43, "oxygens_on_one_Si": 10, "O_O_bonds": 0}, "structure_from_the_learned_potentials": {"cell_angstrom": [10.5, 10.5, 28.0], "elements": "O O O O O Si Si O O O O O O O Si O O Si O O O Si Si Si Si O O Si O O O Si O Si O O O O O O O Si O O O Si O Si O O Si Si O O Si O Si O O Si Si O O O Si O Si O O Si O Si O O O O Hf Hf O Hf Hf O O O O O O O O Hf O O Hf Hf O Hf O Hf Hf O O O Hf O Hf Hf O Hf O Hf O O O O Hf O Hf Hf O Hf O Hf O Hf O O O O O O O O O O O O O O O Hf Hf Hf O O O O P O Yb O O O O P O Yb", "tags": "000100001100000111100001011101001111100100100110101111101101001110011110211212212211111222212122211111211222112122121222111211122212112221212112111111111111", "positions_angstrom": [[8.595, 2.858, 5.152], [7.49, 2.323, 7.462], [4.572, 2.184, 7.747], [4.653, 4.893, 12.155], [8.938, 7.068, 8.404], [7.246, 3.088, 6.053], [4.482, 1.883, 6.158], [7.182, 4.684, 6.336], [7.129, 3.179, 14.707], [3.154, 0.958, 9.606], [0.291, 10.341, 7.817], [3.583, 8.041, 5.7], [9.866, 8.601, 6.11], [5.073, 6.066, 6.264], [10.054, 2.414, 5.754], [10.055, 4.773, 11.424], [2.052, 5.927, 11.881], [4.687, 1.422, 9.161], [5.672, 2.263, 10.131], [5.875, 2.416, 5.473], [7.478, 7.368, 6.302], [3.532, 6.531, 6.304], [8.811, 2.454, 8.384], [6.989, 9.218, 11.356], [6.568, 6.095, 6.839], [8.816, 3.783, 9.276], [3.167, 8.854, 10.533], [2.606, 3.529, 14.19], [2.935, 6.519, 7.825], [3.17, 4.603, 9.973], [10.207, 0.818, 5.416], [3.209, 9.513, 6.288], [2.396, 3.533, 12.562], [9.806, 8.846, 11.705], [10.417, 9.83, 12.892], [8.33, 10.483, 14.398], [8.996, 1.156, 9.301], [2.65, 5.409, 5.491], [6.499, 6.269, 8.46], [5.168, 10.327, 9.17], [4.184, 0.282, 5.912], [2.167, 3.931, 6.032], [1.001, 5.907, 9.498], [8.343, 9.506, 7.929], [10.048, 2.59, 7.364], [7.631, 6.86, 9.439], [3.925, 2.508, 14.363], [9.527, 10.202, 8.826], [7.857, 5.777, 10.631], [0.786, 3.398, 5.328], [3.16, 4.719, 11.63], [4.505, 1.226, 13.525], [9.94, 9.484, 10.219], [5.743, 1.916, 12.724], [0.628, 5.996, 11.09], [2.064, 4.099, 7.666], [3.566, 9.859, 9.343], [3.479, 0.406, 12.608], [1.741, 9.798, 5.692], [8.617, 4.336, 10.77], [8.673, 8.107, 7.134], [3.147, 9.31, 7.89], [0.014, 7.408, 11.605], [5.64, 8.892, 12.16], [4.132, 10.284, 15.991], [3.262, 2.797, 5.627], [2.335, 5.307, 8.737], [7.079, 8.27, 10.026], [7.178, 0.352, 11.204], [6.659, 1.89, 11.369], [8.281, 8.68, 12.176], [0.245, 10.005, 6.226], [4.004, 2.77, 22.781], [7.782, 2.527, 19.182], [5.045, 2.716, 19.233], [1.562, 2.769, 22.842], [2.964, 6.674, 15.585], [2.712, 4.518, 22.416], [9.212, 8.018, 20.827], [8.403, 1.969, 15.396], [0.123, 6.268, 21.317], [9.252, 9.773, 22.778], [4.794, 8.92, 16.647], [10.332, 9.63, 19.015], [10.364, 2.861, 19.169], [0.251, 1.044, 17.317], [2.549, 10.035, 18.634], [9.252, 2.773, 22.78], [6.81, 2.77, 22.834], [2.71, 1.018, 22.415], [6.491, 1.021, 21.016], [2.32, 7.925, 17.075], [7.958, 4.52, 22.409], [0.862, 2.96, 17.185], [1.562, 9.767, 22.84], [0.125, 2.77, 21.311], [9.214, 1.027, 20.824], [9.094, 1.093, 18.678], [4.717, 4.618, 18.54], [10.271, 7.617, 17.356], [1.49, 3.241, 15.296], [7.791, 0.836, 16.97], [2.711, 8.017, 22.417], [2.599, 2.741, 18.135], [7.126, 6.234, 16.667], [5.373, 6.271, 21.307], [6.487, 4.521, 21.018], [7.958, 8.019, 22.409], [0.939, 6.3, 15.498], [1.131, 9.602, 17.169], [3.964, 1.021, 20.83], [5.942, 6.071, 15.184], [6.811, 6.271, 22.833], [4.004, 9.773, 22.787], [8.81, 8.177, 18.78], [3.962, 8.024, 20.83], [3.704, 1.211, 18.763], [7.961, 1.021, 22.407], [1.24, 1.019, 21.026], [0.126, 9.768, 21.311], [4.822, 0.869, 17.06], [8.663, 4.14, 18.682], [5.175, 6.41, 19.24], [5.374, 2.77, 21.308], [7.298, 8.166, 17.297], [3.708, 5.631, 17.204], [6.584, 4.601, 17.695], [1.238, 4.521, 21.03], [1.564, 6.268, 22.848], [4.007, 6.271, 22.784], [7.811, 9.928, 19.09], [6.812, 9.771, 22.835], [9.201, 3.148, 16.869], [2.56, 10.452, 15.927], [9.209, 4.526, 20.825], [3.96, 4.524, 20.827], [9.252, 6.27, 22.789], [5.157, 9.833, 19.187], [1.239, 8.015, 21.028], [6.423, 9.996, 17.617], [5.373, 9.771, 21.312], [3.741, 8.954, 12.453], [0.237, 5.116, 17.609], [6.489, 8.021, 21.018], [3.292, 7.917, 14.064], [7.757, 3.128, 11.53], [9.861, 10.403, 14.277], [10.208, 1.407, 14.413], [3.826, 8.135, 18.594], [8.389, 6.21, 18.754], [4.966, 0.102, 14.618], [10.491, 9.535, 15.368], [9.004, 5.964, 15.965], [10.388, 6.242, 16.597], [3.357, 4.921, 14.586], [5.502, 4.381, 14.018]]}, "structure_after_r2SCAN": {"cell_angstrom": [10.5, 10.5, 28.0], "elements": "O O O O O Si Si O O O O O O O Si O O Si O O O Si Si Si Si O O Si O O O Si O Si O O O O O O O Si O O O Si O Si O O Si Si O O Si O Si O O Si Si O O O Si O Si O O Si O Si O O O O Hf Hf O Hf Hf O O O O O O O O Hf O O Hf Hf O Hf O Hf Hf O O O Hf O Hf Hf O Hf O Hf O O O O Hf O Hf Hf O Hf O Hf O Hf O O O O O O O O O O O O O O O Hf Hf Hf O O O O P O Yb O O O O P O Yb", "tags": "000100001100000111100001011101001111100100100110101111101101001110011110211212212211111222212122211111211222112122121222111211122212112221212112111111111111", "positions_angstrom": [[8.595, 2.858, 5.152], [7.49, 2.323, 7.462], [4.572, 2.184, 7.747], [4.802, 4.965, 12.049], [8.938, 7.068, 8.404], [7.246, 3.088, 6.053], [4.482, 1.883, 6.158], [7.182, 4.684, 6.336], [7.377, 3.224, 14.59], [3.273, 0.938, 9.643], [0.291, 10.341, 7.817], [3.583, 8.041, 5.7], [9.866, 8.601, 6.11], [5.073, 6.066, 6.264], [10.054, 2.414, 5.754], [10.129, 4.772, 11.437], [2.144, 5.913, 11.873], [4.783, 1.402, 9.133], [5.819, 2.236, 10.055], [5.875, 2.416, 5.473], [7.478, 7.368, 6.302], [3.532, 6.531, 6.304], [8.811, 2.454, 8.384], [7.099, 9.21, 11.391], [6.568, 6.095, 6.839], [8.86, 3.796, 9.255], [3.306, 8.836, 10.518], [2.828, 3.58, 14.13], [2.935, 6.519, 7.825], [3.24, 4.63, 9.928], [10.207, 0.818, 5.416], [3.209, 9.513, 6.288], [2.61, 3.54, 12.508], [9.91, 8.844, 11.69], [10.595, 9.842, 12.816], [8.598, 10.524, 14.388], [8.992, 1.156, 9.302], [2.65, 5.409, 5.491], [6.499, 6.269, 8.46], [5.255, 10.306, 9.068], [4.184, 0.282, 5.912], [2.167, 3.931, 6.032], [1.018, 5.894, 9.51], [8.343, 9.506, 7.929], [10.048, 2.59, 7.364], [7.646, 6.849, 9.44], [4.107, 2.529, 14.349], [9.527, 10.202, 8.826], [7.922, 5.769, 10.622], [0.786, 3.398, 5.328], [3.296, 4.754, 11.571], [4.654, 1.273, 13.458], [9.969, 9.472, 10.2], [5.838, 2.021, 12.641], [0.707, 5.988, 11.11], [2.064, 4.099, 7.666], [3.658, 9.844, 9.316], [3.603, 0.45, 12.575], [1.741, 9.798, 5.692], [8.705, 4.344, 10.754], [8.673, 8.107, 7.134], [3.147, 9.31, 7.89], [0.114, 7.408, 11.609], [5.745, 8.907, 12.183], [4.451, 10.316, 15.866], [3.262, 2.797, 5.627], [2.335, 5.307, 8.737], [7.148, 8.258, 10.066], [7.27, 0.343, 11.225], [6.781, 1.894, 11.319], [8.397, 8.689, 12.21], [0.245, 10.005, 6.226], [4.371, 2.876, 22.602], [8.126, 2.654, 19.064], [5.381, 2.815, 19.064], [1.929, 2.875, 22.662], [3.219, 6.708, 15.507], [3.078, 4.625, 22.237], [9.578, 8.124, 20.648], [8.69, 2.066, 15.28], [0.49, 6.374, 21.138], [9.619, 9.88, 22.598], [5.131, 8.962, 16.521], [10.681, 9.708, 18.866], [10.7, 2.959, 19.024], [0.562, 1.118, 17.19], [2.91, 10.124, 18.478], [9.618, 2.879, 22.601], [7.177, 2.877, 22.655], [3.077, 1.124, 22.236], [6.858, 1.127, 20.837], [2.621, 7.98, 16.983], [8.324, 4.626, 22.229], [1.164, 3.02, 17.107], [1.929, 9.873, 22.661], [0.492, 2.876, 21.132], [9.581, 1.133, 20.644], [9.393, 1.21, 18.526], [5.1, 4.716, 18.408], [10.577, 7.682, 17.219], [1.687, 3.341, 15.213], [8.081, 0.958, 16.858], [3.078, 8.123, 22.238], [2.923, 2.769, 17.972], [7.408, 6.35, 16.505], [5.74, 6.377, 21.128], [6.854, 4.627, 20.838], [8.325, 8.126, 22.23], [1.222, 6.334, 15.397], [1.458, 9.682, 17.058], [4.33, 1.127, 20.65], [6.253, 6.115, 15.023], [7.178, 6.377, 22.654], [4.371, 9.879, 22.608], [9.14, 8.274, 18.627], [4.329, 8.131, 20.651], [4.065, 1.288, 18.602], [8.327, 1.127, 22.228], [1.606, 1.126, 20.846], [0.493, 9.874, 21.131], [5.16, 0.915, 16.908], [8.986, 4.268, 18.532], [5.556, 6.52, 19.078], [5.74, 2.876, 21.129], [7.655, 8.266, 17.126], [4.069, 5.719, 17.093], [6.945, 4.709, 17.551], [1.604, 4.627, 20.851], [1.931, 6.374, 22.669], [4.374, 6.377, 22.605], [8.156, 10.027, 18.932], [7.179, 9.877, 22.656], [9.503, 3.199, 16.758], [2.88, 10.49, 15.812], [9.576, 4.632, 20.646], [4.327, 4.631, 20.648], [9.619, 6.376, 22.609], [5.511, 9.924, 19.03], [1.606, 8.121, 20.849], [6.773, 10.069, 17.465], [5.74, 9.878, 21.132], [3.858, 9.006, 12.418], [0.501, 5.185, 17.506], [6.856, 8.128, 20.839], [3.488, 7.952, 14.015], [7.874, 3.122, 11.51], [10.117, 10.463, 14.2], [10.462, 1.467, 14.25], [4.171, 8.217, 18.443], [8.701, 6.326, 18.624], [5.237, 0.138, 14.476], [10.806, 9.631, 15.278], [9.283, 6.029, 15.852], [10.664, 6.304, 16.483], [3.618, 4.958, 14.512], [5.74, 4.426, 13.871]]}, "run_times": ["melt and quench of 2 cells with the learned potential PET-MAD, 64 runs (156 atoms): 1,892 to 5,159 s each on 4 vCPUs (AMD EPYC, Intel Xeon).", "r²SCAN relaxation in VASP, 128 runs (156 atoms): 728 to 9,802 s each on 16 vCPUs (AMD EPYC, Intel Xeon).", "HSE06 single point in VASP, 4 runs (156 atoms): 1,035 to 1,265 s each on 16 vCPUs (AMD EPYC, Intel Xeon)."]}